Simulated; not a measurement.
{"formula": "AgHgI2", "space_group": "P-1", "property": "relaxed structure and formation energy", "method": {"name": "r²SCAN+rVV10", "program": "dft", "known_error": "On layered crystals in our tests, it missed measured formation enthalpies by 0.08 eV per atom and volumes by 1.9% on average. Its competing phases and elements may have used any of our builds. Put on one zero, their energies agreed within 0.13 meV per atom in nine of ten, but about one magnetic run in fifty ended in another state."}, "notes": ["A learned potential took the relaxation's first steps, and DFT finished it. No distortion of lower symmetry was looked for, except any that an order of spins or orbitals brings, so the crystal may be unstable against one.", "The values with spin–orbit coupling rest on a further run, with no atom moved. All the others leave it out.", "The hull is built from a list of measured and predicted phases of these elements, in the same method. Most of those were relaxed by a learned potential and then loosely by DFT, which in a few left the potential's cell as it was.", "In our tests the cohesive energies of 22 transition metals missed by 0.4 eV per atom on average, and a compound carries its elements' errors in proportion.", "A label such as I1 counts that element's sites, in the structure's order.", "The formation energy is relative to fcc Ag, solid Hg and solid I₂.", "Our list of phases has no other structure of this formula, so none was compared.", "r²SCAN+rVV10 puts Cu's and Ag's filled d levels too high, so such a compound's gap is typically 1 to 2 eV too narrow, and can close."], "structure": {"cell": {"a": 4.517, "b": 7.688, "c": 8.478, "alpha": 89.62, "beta": 74.83, "gamma": 72.55}, "sites": [["Ag", "2i", 0.1788, 0.1244, 0.0196], ["Hg", "2i", 0.3711, 0.8756, 0.5587], ["I", "2i", 0.0586, 0.6341, 0.6867], ["I", "2i", 0.2799, 0.7745, 0.1649]], "relaxed_in": "r²SCAN+rVV10", "before_relaxation": {"source": "a calculated one from the Alexandria database", "space_group": "P-1", "cell": {"a": 4.59, "b": 8.169, "c": 8.675, "alpha": 87.75, "beta": 75.99, "gamma": 75.63}, "sites": [["Ag", "2i", 0.189, 0.1248, 0.0218], ["Hg", "2i", 0.3649, 0.8795, 0.5622], ["I", "2i", 0.0406, 0.6501, 0.6984], ["I", "2i", 0.2625, 0.7916, 0.1674]]}}, "values": {"formation_energy_eV_per_atom": -0.276, "energy_above_hull_meV_per_atom": 6, "cohesive_energy_eV_per_atom": 1.98, "band_gap_eV": 1.75, "gap_is_direct": false, "least_direct_gap_eV": 2.21, "density_g_per_cm3": 6.91, "volume_Å3_per_atom": 33.78, "magnetic_order": "none", "formation_energy_with_spin_orbit_eV_per_atom": -0.267, "band_gap_with_spin_orbit_eV": 1.7, "least_direct_gap_with_spin_orbit_eV": 2.08, "dimensions_of_bonding": 2, "is_polar": false, "nearest_neighbours_Å": {"Hg–Hg": 2.59, "Hg–I": 2.71, "Ag–I": 2.84}, "neighbours": {"Ag": "4 I at 2.84 to 2.91 Å and 2 Ag at 2.89 and 2.92 Å [AgI₄ tetrahedron, angles 99 to 120°]", "Hg": "1 Hg at 2.59 Å and 4 I (1 at 2.71 and 3 at 3.54 to 3.62 Å) [HgI₄, with angles of 87 to 122°; 1 more I at 4.19 Å]", "I1": "2 Hg at 2.71 and 3.54 Å and 1 Ag at 2.88 Å", "I2": "3 Ag (1 at 2.84, 1 at 2.86 and 1 at 2.91 Å) and 2 Hg at 3.59 and 3.62 Å"}, "shortest_distances_of_other_pairs_Å": {"Ag–Hg": 3.78}, "lowest_mixture_of_other_formulas": [{"formula": "AgI", "space_group": "P6_3mc", "share_of_atoms": 0.5, "formation_energy_eV_per_atom": -0.269, "structure_is_from": "the Materials Project"}, {"formula": "HgI", "space_group": "I4/mmm", "share_of_atoms": 0.5, "formation_energy_eV_per_atom": -0.295, "structure_is_from": "the Materials Project"}], "energy_above_that_mixture_meV_per_atom": 6}, "notes_on_the_results": {"notes": ["Through its 4 I, Ag shares edges with 2 Ag and 1 Hg, and corners with 2 Ag (Ag–I–Ag 105°) and 6 Hg. Through its 4 I, Hg shares edges with 1 Ag and 1 Hg, and corners with 6 Ag and 2 Hg (Hg–I–Hg 91°).", "The strongest bonds, judged by their lengths, form layers, and the shortest contact between those is I–I at 3.95 Å.", "No moments survive from a start with parallel spins.", "The band gap is indirect, from a point near k = (0.15, −0.02, 0.02) to the zone-boundary point k = (0.5, 0.5, 0.5). The least direct gap lies at a point near k = (0.03, 0.28, 0.1). Here k is in the reciprocal axes of the conventional cell."]}, "run_times": {"relaxation_and_ground_state": ["The learned potential PET-MAD, first guess at the structure, which DFT may not use (8 atoms): 14 s on 4 vCPUs (Intel Xeon).", "r²SCAN+rVV10 single point (8 atoms, 40 k-points, spin-polarised): 12 s on 4 vCPUs (Intel Xeon 6975P-C).", "r²SCAN+rVV10 relaxation, 3 runs (8 atoms): from 12 s (40 k-points, 2 steps) to 72 s (168 k-points, 5 steps) on 4 vCPUs (Intel Xeon 6975P-C), summing to 1.8 min.", "r²SCAN+rVV10 single point with band energies, 2 runs (8 atoms, 40 k-points): 7 s (bands at 156 k-points) and 9 s (bands at 75 k-points) on 16 vCPUs.", "r²SCAN+rVV10 single point with band energies, 3 runs (8 atoms, 40 k-points): from 9 s to 17 s (both of those: bands at 15 k-points) on 4 vCPUs, summing to 36 s.", "r²SCAN+rVV10 single point (8 atoms, 24 k-points): 11 s on 4 vCPUs (Intel Xeon).", "r²SCAN+rVV10+SOC single point with band energies (8 atoms, 24 k-points, bands at 15 k-points): 11 s on 16 vCPUs (Intel Xeon).", "Together these used 19 vCPU-minutes."]}}